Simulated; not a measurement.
{"formula": "Cr2Pd2C", "space_group": "R-3m", "property": "electric field gradients and quadrupole couplings", "method": {"name": "r²SCAN", "program": "our DFT code", "known_error": "In our tests on 74 crystals, none a known magnet or with a U, 83 quadrupole couplings lay typically 10% from the measured ones, but small ones can be far off, and in four salts with nearly degenerate d orbitals Fe's Mössbauer splittings were mostly 1.6 to 3 times too large."}, "notes": ["The gradients are for atoms at rest. Vzz is the tensor's principal value of largest size. A coupling is the size of eQVzz/h, for the isotope's tabulated quadrupole moment Q (Stone, IAEA, INDC(NDS)-0833, 2021).", "The gradient at Pd is what is left of large parts that cancel. In our repeats of gradients over 0.3 × 10²¹ V/m² that passed our other checks, our DFT code's and VASP's sizes differed by over a quarter at 3 of 36 sites of Pd and 12 of 55 of Pt.", "The remaining notes are on the crystal's structure and ground state.", "r²SCAN puts the magnetic metals Cr, Fe and Co too low in energy beside many of their compounds, so one that has been made can seem unstable, most of all where that element is among its competing phases.", "r²SCAN can give a metal moments that are too large, or that the real one lacks, and can choose the wrong order."], "caution": "Some of these results are doubtful; see the notes after them.", "values": {"sites": {"Cr": {"Vzz_1e21_V_per_m2": -1.64, "asymmetry": 0.82, "isotope": "53Cr", "quadrupole_coupling_size_MHz": 5.96, "highest_NQR_line_MHz": 3.3}, "Pd": {"Vzz_1e21_V_per_m2": 6.79, "asymmetry": 0.4, "isotope": "105Pd", "quadrupole_coupling_size_MHz": 108, "highest_NQR_line_MHz": 31.6}, "C": {"Vzz_1e21_V_per_m2": 0.55, "asymmetry": 0.5}}}, "structure": {"cell": {"a": 2.848, "c": 26.15}, "sites": [["Cr", "6c", 0, 0, 0.3759], ["Pd", "6c", 0, 0, 0.1227], ["C", "3a", 0, 0, 0]], "relaxed_in": "r²SCAN", "starting_structure": "a calculated one, made by putting other elements into a structure from the Materials Project or the Crystallography Open Database and relaxing it with the learned potential PET-OMat"}, "ground_state": {"method": "r²SCAN", "program": "our DFT code", "energy_above_hull_meV_per_atom": 100, "magnetic_order": "antiferromagnetic"}, "notes_on_the_results": {"notes": ["By Löwdin's projections, Cr's d orbitals hold 4.98 electrons, and dxy + dx²−y² − (dxz + dyz)/2 − dz² is −0.05, with z along the axis of Vzz. These counts move charge from anions to cations, so they compare only between sites with like neighbours, and to about 0.03 electron. A positive imbalance makes Vzz more positive, but uneven p orbitals, which aren't counted, often outweigh it.", "At Pd and C, a coarser mesh of k-points may change the gradient by up to a quarter, or by 0.04 × 10²¹ V/m² where it is small.", "The gradients are those of the magnetic state, whose order, uneven filling of the orbitals or slight distortion can give a site a gradient or an asymmetry that the structure's symmetry forbids. Where it makes a site's atoms differ, the largest is given. Vzz runs from −1.64 to +1.38 at Cr. An NQR line leaves out the hyperfine field of that order, which would split it.", "Where the asymmetry is near 1, Vzz's sign and axis say little.", "The remaining notes are on the crystal's structure and ground state.", "In its magnetic order, a distortion strains the crystal by up to 1.1% and shifts atoms by up to 0.08 Å, which is averaged out in the structure that is given."]}, "run_times": {"this_property": ["Our DFT code, r²SCAN single point with electric field gradients, 2 runs (20 atoms, spin-polarised): 98 s (360 k-points) and 3.4 min (770 k-points) on 16 vCPUs (AMD EPYC).", "Our DFT code, r²SCAN single point (20 atoms, 392 k-points, spin-polarised): 2.2 min on 16 vCPUs (AMD EPYC).", "Together these used 1.9 vCPU-hours."]}}